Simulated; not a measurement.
{"formula": "PtAu2Zn", "space_group": "P4mm", "property": "Bader charges", "method": {"name": "r²SCAN, with Bader's analysis of the density", "program": "our DFT code", "known_error": "In our tests on over 100 crystals, our DFT code's and VASP's mean charges of an element differed by 0.01 e in the median, and by about 0.3 e at most, in perchlorates, where our DFT code's match a calculation with all the electrons."}, "notes": ["Sites are numbered by element in the order of the structure's list, and are given only where an element's atoms differ by 0.05 e or more.", "A Bader charge is not an oxidation state: in a salt it's usually smaller, and in an alloy it also counts how the atoms share the space.", "Our own script averages the atoms' charges, and gives any maximum of the density on a bond between two like atoms of a non-metal or metalloid to those atoms.", "Electrons between the atoms, as in an electride, count as an atom's unless the density has a maximum there.", "The values leave out spin–orbit coupling."], "structure": {"cell": {"a": 2.881, "c": 7.666}, "sites": [["Pt", "1a", 0, 0, 0], ["Au", "1a", 0, 0, 0.4542], ["Au", "1b", 0.5, 0.5, 0.7331], ["Zn", "1b", 0.5, 0.5, 0.2117]], "relaxed_in": "r²SCAN", "starting_structure": "a calculated one from the Alexandria database"}, "values": {"mean_charges_e": {"Pt": -0.41, "Au": -0.13, "Zn": 0.67}, "charges_of_unlike_sites_e": {"Au1": -0.25, "Au2": -0.01}, "mean_basin_volumes_Å3": {"Pt": 17.6, "Au": 17.8, "Zn": 10.4}}, "ground_state": {"method": "r²SCAN", "program": "our DFT code", "energy_above_hull_meV_per_atom": 80, "magnetic_order": "none"}, "run_times": {"this_property": ["Our DFT code, r²SCAN single point with Bader charges (4 atoms, 3,072 k-points): 55 s on 4 vCPUs (Intel Xeon)."]}}